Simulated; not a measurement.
{"formula": "NbSbO4", "space_group": "Pna2_1", "property": "point defect", "of": {"defect": "interstitial H"}, "method": {"name": "HSE06 supercell at one k-point, with the atoms held where r²SCAN left them after a search in PBEsol, and corrected for its size", "program": "VASP 6.6.1, with our DFT code for the band gap and the permittivities, and pydefect 0.10.1 for the correction", "known_error": "Hydrogen's levels were 0.09 eV from measured ones on average in eight semiconductors, though in wide gaps it came out deep where a shallow state is also seen."}, "notes": ["Charges from +1 to −1 were calculated, in a supercell of 96 atoms whose images lie 11.1 Å apart. There, at one mean-value k-point, away from Γ, VASP relaxed twelve defect structures with PBEsol, and then, with r²SCAN, the best at each charge that the defect held. A relaxation stops, often at its first step in the second functional, once it is predicted to gain under 4 meV more in the first or 8 meV in the second, and that gain is counted. One that runs out of steps may have up to 50 meV left. The size correction (after Kumagai and Oba) uses a static permittivity of 28 to 127 by axis.", "Only its likeliest places were calculated, so a lower one may have been missed. Only the nearest neighbours are listed, so longer bonds may be left out.", "The remaining notes are on the crystal's structure and ground state.", "The gap in r²SCAN is typically 20 to 30% too narrow, by our tests."], "caution": "Some of these results are doubtful; see the notes after them.", "values": {"host_band_gap_eV": 3.73, "stable_charges": [1, 0, -1], "transition_levels": [{"charges": "+1/0", "above_valence_band_eV": 3.13, "below_conduction_band_eV": 0.6}, {"charges": "0/-1", "above_valence_band_eV": 3.2, "below_conduction_band_eV": 0.53}]}, "structure": {"cell": {"a": 5.567, "b": 4.93, "c": 11.915}, "sites": [["Nb", "4a", 0.1066, 0.014, 0], ["Sb", "4a", 0.0405, 0.4521, 0.253], ["O", "4a", 0.0768, 0.7025, 0.4361], ["O", "4a", 0.138, 0.2188, 0.5373], ["O", "4a", 0.1474, 0.8343, 0.8359], ["O", "4a", 0.1729, 0.1667, 0.1462]], "relaxed_in": "r²SCAN", "starting_structure": "a measured one from the Crystallography Open Database"}, "ground_state": {"method": "r²SCAN", "program": "our DFT code", "energy_above_hull_meV_per_atom": 0, "magnetic_order": "none"}, "notes_on_the_results": {"notes": ["VASP then ran HSE06 on four of the defect's structures and on the perfect cell, with the atoms held. Those are the states that were stable in r²SCAN or might become so, and the hybrid hasn't tested any other charge. The valence-band top is the perfect cell's highest level, moved by r²SCAN's step from its k-point to the true top, and the gap of 3.7 eV is HSE06's by our DFT code. These values leave out spin–orbit coupling, which narrows the ground state's gap by 0.02 eV.", "As the Fermi level rises through the gap, the defect's charge goes from +1 to 0, then −1. (+1/0) lies 3.13 eV above the valence-band top and 0.60 eV below the conduction-band bottom. (0/−1) lies 3.20 eV above the valence-band top and 0.53 eV below the conduction-band bottom.", "Counting from the valence-band top, the study from r²SCAN's energies, in the same gap, has (+1/−1) at 2.99 eV.", "At a charge of +1, it has 1 O at 0.98 Å. At a charge of 0, with one unpaired electron and 51% of the atoms' spin on two Nb, it has 1 O at 0.97 Å. At a charge of −1, it has 2 Sb at 1.84 to 1.95 Å.", "At a charge of 0 a carrier has a wide orbital, which in so small a cell gains up to 0.10 eV too much by exchange with itself, so it may be bound that much less.", "The charge 0 is stable by only 0.04 eV, which is within this method's error, so it may not be stable at all. In such a compound of Nb, HSE06's gap may be too wide as well as too narrow, and the levels' depths err with it."]}, "run_times": {"this_property": ["Our DFT code, r²SCAN single point (24 atoms, 24 k-points): 15 s on 4 vCPUs (AMD EPYC).", "Our DFT code, HSE06 single point (24 atoms, 24 k-points): 84 s on 16 vCPUs (AMD EPYC).", "Our DFT code, HSE06 single point with band energies (24 atoms, 24 k-points, bands at 1 k-point): 95 s on 16 vCPUs (AMD EPYC).", "Our DFT code, r²SCAN single point with band energies (24 atoms, 64 k-points, bands at 4 k-points): 27 s on 4 vCPUs (AMD EPYC).", "Our DFT code, r²SCAN DFPT Γ-point phonons, permittivity and Born charges with their ground state (24 atoms, 24 k-points, further k-points of its own for the field's response): 3.2 min on 16 vCPUs (Intel Xeon).", "Our DFT code, r²SCAN DFPT Γ-point phonons with their ground state (24 atoms, 120 k-points): 7.3 min on 16 vCPUs (Intel Xeon).", "pydefect, finite-size charge corrections, 20 runs: 2 to 5 s each on 4 vCPUs (AMD EPYC), summing to 55 s.", "Its runs, timed or not, include those on the perfect crystal, and the semilocal search for the defect's structures."]}}